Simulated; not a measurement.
{"material": "Nb₃Ga on Si(001)", "family": "metallic compounds on silicon and germanium", "design": {"semiconductor": "Si", "face": "(001)", "contact": "Nb3Ga"}, "name": "Nb₃Ga on Si(001)", "semiconductor": "Si", "semiconductor_face": "(001)", "contact": "Nb3Ga", "contact_structure": "relaxed from COD 1522559", "contact_space_group": "Pm-3n", "spin": "none, so any magnetic order is left out", "terminating_element": null, "segregated_element": null, "method": "Periodic cells of alternating semiconductor and contact, each with two interfaces and its own orientation of the contact, which takes the strain. The learned potential PET-MAD chose each cell's endings and arrangement. Our DFT code then relaxed all but the semiconductor's middle in r²SCAN (PAW, 480 eV). A barrier joins r²SCAN's Fermi level to the bulk's HSE06 band edges through the electrostatic potential in that middle, with spin–orbit coupling in the valence edge. It and the interface energy are means of the cell's two interfaces. The interface energy is against the bulk semiconductor and the strained contact, whose strain energy is the learned potential's, at the chemical potentials given, which are in the middle of any range that is left free, and against the pure element for any added atoms. That with no reservoir has each cell at the potentials that favour it least, of those that the two crystals allow. A relaxation has settled once its forces are under 0.12 eV/Å and the next step promises under 0.03 eV, or once they are under 0.35 eV/Å and two steps have gained under 0.03 eV.", "check_against_measurements": {"summary": "This method failed its comparison with measurements on such contacts. Against published barriers of 12 compound contacts on Si and Ge, half of them sputtered nitrides and most with one reading, it was 0.30 eV off (root mean square). The difference between two contacts was 0.36 eV off, which is worse than the 0.26 eV of predicting none, and had the right sign in only 7 of 18 pairs that differ by 0.2 eV or more. Three of the nitrides, including the worst miss, had an amorphous layer at the interface, which the calculation lacks, but it fails without them too. SiGe and interface energies are unchecked. So these values are this method's, and aren't known to be a real contact's.", "properties": {}}, "notes": ["every interface is clean and at 0 K; the search lets the outer 3 to 4 Å of each crystal mix, which for a reactive metal can take up most or all of the contact, as that may be only 11 Å thick", "the search is short and can miss the lowest arrangement, and the barriers have no image lowering or band bending", "the k-mesh is shifted to leave out the zone's centre, so states at a band's very edge aren't sampled; a negative barrier means that the Fermi level lies in the band, and its size is rough", "VASP supplied the band edges' small steps from the k-mesh to the true extrema, and the spin–orbit shift"], "caution": "Some of these results are doubtful; see the notes after them.", "electron_barrier_eV": 0.3, "hole_barrier_eV": 0.82, "hse06_band_gap_eV": 1.12, "interface_energy_J_per_m2": 0.35, "interface_energy_with_no_reservoir_J_per_m2": 0.48, "values_are": "means over the cells", "cells_without_a_result": 0, "barrier_standard_error_eV": 0.1, "barrier_standard_error_is": "from the 0.14 eV by which such a contact's cells usually scatter", "chemical_potentials_against_the_elements_eV": {"Si": 0.0, "Nb": -0.16, "Ga": -0.47}, "cells": [{"contact_face": "(100)", "contact_strains_percent": [5.4, 5.4], "area_angstrom2": 59.2, "formula": "Ga10Nb36Si62", "electron_barrier_eV": 0.25, "hole_barrier_eV": 0.87, "interface_energy_J_per_m2": 0.32, "rough_electron_barriers_at_the_semiconductors_upper_and_lower_faces_from_the_field_in_its_middle_eV": [0.35, 0.16], "depth_of_the_deepest_atom_whose_bonding_differs_from_the_bulks_angstrom": 5.4, "k_mesh": [4, 4, 1], "largest_force_eV_per_angstrom": 0.079, "relaxation_settled": true, "thickest_mixed_layer_angstrom": 1.6, "contact_atoms": 46, "contact_atoms_over_3.6_angstrom_from_the_semiconductors": 26, "structure_from_the_learned_potential": {"lattice_angstrom": [[7.693, 0.0, 0.0], [0.0, 7.693, 0.0], [2.418, 1.834, 34.415]], "species": ["Nb", "Nb", "Ga", "Ga", "Nb", "Nb", "Nb", "Nb", "Nb", "Nb", "Si", "Si", "Si", "Si", "Si", "Si", "Nb", "Nb", "Si", "Si", "Si", "Si", "Si", "Si", "Si", "Si", "Si", "Si", "Si", "Si", "Si", "Si", "Si", "Si", "Si", "Si", "Si", "Si", "Si", "Si", "Si", "Si", "Si", "Si", "Si", "Si", "Si", "Si", "Si", "Si", "Si", "Si", "Si", "Si", "Si", "Si", "Si", "Si", "Si", "Si", "Si", "Si", "Si", "Si", "Si", "Si", "Si", "Si", "Si", "Si", "Nb", "Nb", "Si", "Si", "Si", "Si", "Nb", "Nb", "Nb", "Nb", "Nb", "Nb", "Ga", "Ga", "Nb", "Nb", "Ga", "Ga", "Nb", "Nb", "Nb", "Nb", "Nb", "Nb", "Ga", "Ga", "Nb", "Nb", "Nb", "Nb", "Nb", "Nb", "Ga", "Ga", "Nb", "Nb", "Nb", "Nb"], "cartesian_positions_angstrom": [[2.948, 1.054, -12.9], [6.795, 4.901, -12.9], [1.101, 6.888, -11.982], [4.947, 3.041, -11.982], [5.81, 0.083, -11.845], [1.963, 3.929, -11.845], [3.843, 5.805, -11.569], [-0.003, 1.959, -11.569], [6.665, 4.751, -10.13], [2.818, 0.903, -10.13], [3.735, 3.641, -9.798], [7.582, 7.488, -9.798], [1.678, 5.676, -9.742], [5.525, 1.829, -9.742], [5.102, 7.004, -9.626], [1.256, 3.157, -9.626], [3.74, 5.641, -8.118], [7.586, 1.795, -8.118], [5.844, 3.868, -7.686], [1.997, 0.022, -7.685], [5.695, 0.029, -7.391], [1.849, 3.876, -7.391], [3.906, 3.79, -6.157], [3.77, 0.035, -6.102], [-0.076, 3.882, -6.102], [0.059, -0.057, -6.157], [3.846, 5.77, -4.76], [3.846, 1.923, -4.76], [0.0, 5.77, -4.76], [0.0, 1.923, -4.76], [5.77, 1.923, -3.4], [5.77, 5.77, -3.4], [1.923, 1.923, -3.4], [1.923, 5.77, -3.4], [5.77, 3.846, -2.04], [5.77, 7.693, -2.04], [1.923, 3.846, -2.04], [1.923, 7.693, -2.04], [0.0, 0.0, -0.68], [0.0, 3.846, -0.68], [3.846, 0.0, -0.68], [3.846, 3.846, -0.68], [0.0, 1.923, 0.68], [0.0, 5.77, 0.68], [3.846, 1.923, 0.68], [3.846, 5.77, 0.68], [1.923, 5.77, 2.04], [1.923, 1.923, 2.04], [5.77, 5.77, 2.04], [5.77, 1.923, 2.04], [1.923, 7.693, 3.4], [1.923, 3.846, 3.4], [5.77, 7.693, 3.4], [5.77, 3.846, 3.4], [3.846, 3.846, 4.76], [3.846, 0.0, 4.76], [0.0, 3.846, 4.76], [0.0, 0.0, 4.76], [3.873, 5.774, 6.155], [3.808, 1.919, 6.096], [7.656, 5.766, 6.094], [7.722, 1.928, 6.154], [1.882, 5.803, 7.405], [5.73, 1.956, 7.404], [5.805, 5.739, 7.548], [1.958, 1.892, 7.549], [5.752, 0.106, 8.796], [1.905, 3.953, 8.797], [1.773, 7.595, 8.912], [5.621, 3.748, 8.912], [6.164, 5.774, 10.342], [2.319, 1.928, 10.342], [7.482, 0.613, 10.396], [3.636, 4.459, 10.397], [0.421, 3.912, 10.744], [4.269, 0.066, 10.747], [1.604, 6.52, 11.32], [5.445, 2.667, 11.32], [0.49, 1.893, 12.614], [4.338, 5.739, 12.614], [6.288, 7.618, 12.694], [2.44, 3.772, 12.694], [3.317, 0.981, 12.876], [7.169, 4.829, 12.875], [5.315, 2.841, 13.912], [1.47, 6.688, 13.914], [7.248, 0.916, 15.168], [3.402, 4.762, 15.168], [4.38, 7.625, 15.213], [0.532, 3.778, 15.212], [6.239, 5.764, 15.244], [2.392, 1.919, 15.245], [5.325, 2.827, 16.449], [1.479, 6.673, 16.45], [3.398, 0.909, 17.678], [7.244, 4.755, 17.678], [0.546, 1.92, 17.675], [4.393, 5.767, 17.675], [6.256, 7.62, 17.689], [2.409, 3.774, 17.689], [5.329, 2.841, 18.943], [1.482, 6.688, 18.942], [7.212, 0.876, 20.212], [3.365, 4.722, 20.212], [4.387, 7.624, 20.136], [0.54, 3.778, 20.137], [6.26, 5.753, 20.136], [2.413, 1.907, 20.136]]}, "structure_relaxed_in_r2scan": {"lattice_angstrom": [[7.693, 0.0, 0.0], [0.0, 7.693, 0.0], [2.565, 2.037, 34.413]], "species": ["Nb", "Nb", "Ga", "Ga", "Nb", "Nb", "Nb", "Nb", "Nb", "Nb", "Si", "Si", "Si", "Si", "Si", "Si", "Nb", "Nb", "Si", "Si", "Si", "Si", "Si", "Si", "Si", "Si", "Si", "Si", "Si", "Si", "Si", "Si", "Si", "Si", "Si", "Si", "Si", "Si", "Si", "Si", "Si", "Si", "Si", "Si", "Si", "Si", "Si", "Si", "Si", "Si", "Si", "Si", "Si", "Si", "Si", "Si", "Si", "Si", "Si", "Si", "Si", "Si", "Si", "Si", "Si", "Si", "Si", "Si", "Si", "Si", "Nb", "Nb", "Si", "Si", "Si", "Si", "Nb", "Nb", "Nb", "Nb", "Nb", "Nb", "Ga", "Ga", "Nb", "Nb", "Ga", "Ga", "Nb", "Nb", "Nb", "Nb", "Nb", "Nb", "Ga", "Ga", "Nb", "Nb", "Nb", "Nb", "Nb", "Nb", "Ga", "Ga", "Nb", "Nb", "Nb", "Nb"], "cartesian_positions_angstrom": [[2.799, 0.952, -12.85], [6.646, 4.798, -12.85], [0.908, 6.784, -11.953], [4.755, 2.938, -11.952], [5.673, 0.066, -11.845], [1.827, 3.912, -11.845], [3.708, 5.77, -11.505], [-0.138, 1.924, -11.505], [6.559, 4.667, -10.132], [2.712, 0.821, -10.132], [3.685, 3.633, -9.775], [7.532, 7.479, -9.775], [1.574, 5.694, -9.684], [5.42, 1.847, -9.684], [5.037, 6.995, -9.614], [1.191, 3.148, -9.614], [3.663, 5.644, -8.138], [7.51, 1.798, -8.138], [5.807, 3.898, -7.671], [1.96, 0.051, -7.671], [5.675, 0.033, -7.418], [1.829, 3.879, -7.418], [3.866, 3.781, -6.156], [3.751, 0.049, -6.104], [-0.095, 3.896, -6.104], [0.02, -0.065, -6.156], [3.846, 5.77, -4.76], [3.846, 1.923, -4.76], [0.0, 5.77, -4.76], [0.0, 1.923, -4.76], [5.77, 1.923, -3.4], [5.77, 5.77, -3.4], [1.923, 1.923, -3.4], [1.923, 5.77, -3.4], [5.77, 3.846, -2.04], [5.77, 7.693, -2.04], [1.923, 3.846, -2.04], [1.923, 7.693, -2.04], [0.0, 0.0, -0.68], [0.0, 3.846, -0.68], [3.846, 0.0, -0.68], [3.846, 3.846, -0.68], [0.0, 1.923, 0.68], [0.0, 5.77, 0.68], [3.846, 1.923, 0.68], [3.846, 5.77, 0.68], [1.923, 5.77, 2.04], [1.923, 1.923, 2.04], [5.77, 5.77, 2.04], [5.77, 1.923, 2.04], [1.923, 7.693, 3.4], [1.923, 3.846, 3.4], [5.77, 7.693, 3.4], [5.77, 3.846, 3.4], [3.846, 3.846, 4.76], [3.846, 0.0, 4.76], [0.0, 3.846, 4.76], [0.0, 0.0, 4.76], [3.886, 5.776, 6.164], [3.792, 1.916, 6.099], [7.639, 5.763, 6.098], [7.732, 1.93, 6.163], [1.877, 5.798, 7.398], [5.724, 1.952, 7.398], [5.802, 5.738, 7.588], [1.955, 1.892, 7.588], [5.814, 0.146, 8.86], [1.967, 3.992, 8.86], [1.762, 7.577, 8.926], [5.608, 3.73, 8.926], [6.2, 5.786, 10.342], [2.354, 1.939, 10.342], [7.544, 0.658, 10.451], [3.697, 4.504, 10.451], [0.562, 4.043, 10.819], [4.409, 0.196, 10.819], [1.77, 6.692, 11.36], [5.616, 2.845, 11.36], [0.578, 2.03, 12.655], [4.424, 5.877, 12.655], [6.36, 7.744, 12.784], [2.514, 3.898, 12.784], [3.369, 1.126, 12.913], [7.216, 4.973, 12.913], [5.375, 2.95, 13.974], [1.528, 6.796, 13.974], [7.36, 1.055, 15.216], [3.513, 4.902, 15.216], [4.536, 7.723, 15.198], [0.69, 3.877, 15.198], [6.35, 5.915, 15.342], [2.504, 2.068, 15.342], [5.419, 2.9, 16.509], [1.573, 6.746, 16.509], [3.558, 0.937, 17.719], [7.404, 4.784, 17.719], [0.748, 1.947, 17.721], [4.595, 5.793, 17.721], [6.383, 7.619, 17.721], [2.537, 3.773, 17.721], [5.441, 2.956, 18.975], [1.594, 6.802, 18.975], [7.258, 0.968, 20.229], [3.412, 4.815, 20.229], [4.465, 7.665, 20.224], [0.619, 3.819, 20.224], [6.309, 5.866, 20.096], [2.463, 2.02, 20.096]]}}, {"contact_face": "(210)", "contact_strains_percent": [5.4, -5.7], "area_angstrom2": 59.2, "formula": "Ga10Nb36Si68", "electron_barrier_eV": 0.35, "hole_barrier_eV": 0.77, "interface_energy_J_per_m2": 0.39, "depth_of_the_deepest_atom_whose_bonding_differs_from_the_bulks_angstrom": 4.4, "k_mesh": [6, 4, 1], "largest_force_eV_per_angstrom": 0.037, "relaxation_settled": true, "thickest_mixed_layer_angstrom": 2.8, "contact_atoms": 46, "contact_atoms_over_3.6_angstrom_from_the_semiconductors": 21, "structure_from_the_learned_potential": {"lattice_angstrom": [[3.846, 3.846, 0.0], [-7.693, 7.693, 0.0], [2.868, -0.88, 35.363]], "species": ["Nb", "Nb", "Nb", "Ga", "Nb", "Nb", "Ga", "Nb", "Si", "Nb", "Nb", "Nb", "Nb", "Si", "Nb", "Si", "Si", "Si", "Si", "Nb", "Si", "Si", "Si", "Si", "Si", "Si", "Si", "Si", "Si", "Si", "Si", "Si", "Si", "Si", "Si", "Si", "Si", "Si", "Si", "Si", "Si", "Si", "Si", "Si", "Si", "Si", "Si", "Si", "Si", "Si", "Si", "Si", "Si", "Si", "Si", "Si", "Si", "Si", "Si", "Si", "Si", "Si", "Si", "Si", "Si", "Si", "Si", "Si", "Si", "Si", "Si", "Si", "Si", "Si", "Si", "Si", "Nb", "Si", "Si", "Si", "Si", "Nb", "Nb", "Si", "Nb", "Ga", "Nb", "Si", "Ga", "Nb", "Nb", "Nb", "Nb", "Nb", "Ga", "Nb", "Ga", "Nb", "Nb", "Ga", "Nb", "Nb", "Nb", "Nb", "Ga", "Nb", "Nb", "Ga", "Nb", "Nb", "Nb", "Nb", "Ga", "Nb"], "cartesian_positions_angstrom": [[2.843, 4.344, -15.166], [0.922, 2.451, -15.066], [-0.052, 5.327, -15.077], [-2.002, 7.256, -14.992], [-3.917, 9.33, -14.848], [-3.087, 4.523, -14.454], [-6.037, 7.695, -14.106], [-1.384, 2.786, -13.162], [1.108, 4.264, -13.075], [-1.784, 9.074, -12.855], [-3.683, 7.138, -12.623], [-0.884, 6.062, -12.572], [3.567, 3.828, -12.318], [-3.254, 4.356, -11.904], [1.685, 1.907, -11.984], [-0.256, 3.875, -11.132], [-5.78, 7.197, -11.081], [-3.664, 9.333, -10.852], [-0.313, 1.698, -10.341], [-1.698, 7.644, -10.303], [-3.77, 5.937, -10.191], [0.089, 5.839, -10.021], [1.894, 1.904, -9.142], [-5.867, 5.902, -8.909], [1.952, 5.726, -8.688], [-1.879, 5.718, -8.654], [-5.803, 7.792, -7.563], [1.929, 3.71, -7.549], [-1.917, 7.744, -7.456], [-1.911, 3.797, -7.371], [-0.011, -0.009, -6.149], [0.05, 3.833, -6.108], [-0.013, 7.702, -6.088], [-3.881, 7.71, -6.151], [0.0, 1.923, -4.76], [0.0, 5.77, -4.76], [-3.846, 5.77, -4.76], [-3.846, 9.616, -4.76], [-5.77, 5.77, -3.4], [1.923, 1.923, -3.4], [-1.923, 1.923, -3.4], [-1.923, 5.77, -3.4], [-5.77, 7.693, -2.04], [1.923, 3.846, -2.04], [-1.923, 3.846, -2.04], [-1.923, 7.693, -2.04], [0.0, 7.693, -0.68], [-3.846, 7.693, -0.68], [0.0, 0.0, -0.68], [0.0, 3.846, -0.68], [-3.846, 5.77, 0.68], [-3.846, 9.616, 0.68], [0.0, 1.923, 0.68], [0.0, 5.77, 0.68], [-1.923, 1.923, 2.04], [-1.923, 5.77, 2.04], [-1.923, 9.616, 2.04], [-5.77, 9.616, 2.04], [-1.923, 3.846, 3.4], [-1.923, 7.693, 3.4], [-5.77, 7.693, 3.4], [1.923, 3.846, 3.4], [0.0, 0.0, 4.76], [0.0, 3.846, 4.76], [-3.846, 3.846, 4.76], [-3.846, 7.693, 4.76], [0.097, 1.957, 6.186], [-0.115, 5.733, 6.053], [-4.016, 5.788, 6.038], [-3.794, 9.602, 6.156], [-2.087, 5.748, 7.218], [-5.66, 9.477, 7.526], [-1.917, 9.616, 7.578], [-1.074, 2.456, 8.169], [0.478, 5.901, 8.323], [-1.388, 7.545, 8.552], [-2.709, 4.336, 9.271], [-5.464, 7.6, 8.986], [2.267, 3.015, 9.525], [-0.151, 3.966, 9.704], [-3.277, 6.853, 10.022], [2.011, 5.421, 10.566], [-1.563, 8.977, 10.721], [0.691, 2.031, 10.978], [-0.825, 6.156, 11.023], [-3.582, 11.026, 11.11], [-4.857, 8.48, 11.368], [-2.759, 4.197, 11.741], [-0.22, 3.784, 12.5], [-3.304, 6.797, 12.664], [1.341, 5.927, 13.347], [-2.532, 9.851, 13.232], [2.269, 3.118, 13.345], [0.294, 1.171, 13.36], [-0.736, 7.853, 13.432], [-1.82, 5.254, 14.015], [-4.848, 8.283, 14.389], [-0.236, 3.649, 15.202], [-3.29, 10.56, 15.566], [2.444, 4.82, 15.677], [-4.306, 5.803, 15.637], [-2.379, 7.743, 15.652], [0.484, 6.774, 15.741], [1.31, 2.128, 16.19], [-1.797, 5.217, 16.847], [-4.861, 8.287, 17.405], [-0.225, 7.511, 18.009], [-2.162, 9.427, 17.971], [-1.212, 2.7, 18.019], [0.73, 4.652, 18.029], [3.573, 3.686, 17.995], [-3.335, 6.758, 18.509], [1.289, 2.138, 19.169], [-1.74, 5.186, 19.707]]}, "structure_relaxed_in_r2scan": {"lattice_angstrom": [[3.846, 3.846, 0.0], [-7.693, 7.693, 0.0], [2.829, -1.051, 35.347]], "species": ["Nb", "Nb", "Nb", "Ga", "Nb", "Nb", "Ga", "Nb", "Si", "Nb", "Nb", "Nb", "Nb", "Si", "Nb", "Si", "Si", "Si", "Si", "Nb", "Si", "Si", "Si", "Si", "Si", "Si", "Si", "Si", "Si", "Si", "Si", "Si", "Si", "Si", "Si", "Si", "Si", "Si", "Si", "Si", "Si", "Si", "Si", "Si", "Si", "Si", "Si", "Si", "Si", "Si", "Si", "Si", "Si", "Si", "Si", "Si", "Si", "Si", "Si", "Si", "Si", "Si", "Si", "Si", "Si", "Si", "Si", "Si", "Si", "Si", "Si", "Si", "Si", "Si", "Si", "Si", "Nb", "Si", "Si", "Si", "Si", "Nb", "Nb", "Si", "Nb", "Ga", "Nb", "Si", "Ga", "Nb", "Nb", "Nb", "Nb", "Nb", "Ga", "Nb", "Ga", "Nb", "Nb", "Ga", "Nb", "Nb", "Nb", "Nb", "Ga", "Nb", "Nb", "Ga", "Nb", "Nb", "Nb", "Nb", "Ga", "Nb"], "cartesian_positions_angstrom": [[2.965, 4.451, -15.203], [1.053, 2.568, -15.044], [0.034, 5.436, -15.064], [-1.936, 7.347, -15.008], [-3.769, 9.466, -14.806], [-2.986, 4.622, -14.422], [-5.883, 7.82, -14.075], [-1.289, 2.84, -13.095], [1.176, 4.325, -13.087], [-1.641, 9.122, -12.836], [-3.564, 7.195, -12.624], [-0.789, 6.077, -12.535], [3.603, 3.763, -12.43], [-3.167, 4.327, -11.881], [1.722, 1.976, -11.827], [-0.063, 3.868, -11.081], [-5.732, 7.275, -11.071], [-3.558, 9.363, -10.881], [-0.544, 1.648, -10.557], [-1.676, 7.589, -10.279], [-3.831, 5.922, -10.267], [0.047, 5.78, -9.907], [1.839, 1.892, -9.159], [-5.884, 5.922, -8.968], [1.985, 5.72, -8.691], [-1.959, 5.688, -8.627], [-5.82, 7.778, -7.558], [1.919, 3.706, -7.551], [-1.934, 7.722, -7.464], [-1.924, 3.777, -7.362], [-0.022, -0.014, -6.142], [0.045, 3.842, -6.105], [-0.037, 7.689, -6.089], [-3.888, 7.71, -6.157], [0.0, 1.923, -4.76], [0.0, 5.77, -4.76], [-3.846, 5.77, -4.76], [-3.846, 9.616, -4.76], [-5.77, 5.77, -3.4], [1.923, 1.923, -3.4], [-1.923, 1.923, -3.4], [-1.923, 5.77, -3.4], [-5.77, 7.693, -2.04], [1.923, 3.846, -2.04], [-1.923, 3.846, -2.04], [-1.923, 7.693, -2.04], [0.0, 7.693, -0.68], [-3.846, 7.693, -0.68], [0.0, 0.0, -0.68], [0.0, 3.846, -0.68], [-3.846, 5.77, 0.68], [-3.846, 9.616, 0.68], [0.0, 1.923, 0.68], [0.0, 5.77, 0.68], [-1.923, 1.923, 2.04], [-1.923, 5.77, 2.04], [-1.923, 9.616, 2.04], [-5.77, 9.616, 2.04], [-1.923, 3.846, 3.4], [-1.923, 7.693, 3.4], [-5.77, 7.693, 3.4], [1.923, 3.846, 3.4], [0.0, 0.0, 4.76], [0.0, 3.846, 4.76], [-3.846, 3.846, 4.76], [-3.846, 7.693, 4.76], [0.065, 1.949, 6.176], [-0.09, 5.734, 6.081], [-4.026, 5.794, 6.038], [-3.802, 9.616, 6.14], [-2.087, 5.795, 7.195], [-5.675, 9.526, 7.499], [-1.939, 9.651, 7.564], [-1.119, 2.53, 8.12], [0.458, 5.915, 8.392], [-1.404, 7.58, 8.511], [-2.687, 4.377, 9.244], [-5.422, 7.65, 8.931], [2.266, 3.062, 9.494], [-0.142, 3.896, 9.735], [-3.272, 6.891, 9.975], [2.061, 5.452, 10.566], [-1.561, 8.982, 10.678], [0.748, 2.051, 11.016], [-0.838, 6.137, 10.961], [-3.564, 11.043, 11.057], [-4.819, 8.48, 11.305], [-2.777, 4.189, 11.703], [-0.172, 3.816, 12.456], [-3.348, 6.753, 12.632], [1.362, 5.971, 13.315], [-2.575, 9.784, 13.199], [2.284, 3.086, 13.337], [0.278, 1.162, 13.366], [-0.758, 7.821, 13.373], [-1.848, 5.235, 13.955], [-4.858, 8.261, 14.388], [-0.236, 3.585, 15.168], [-3.239, 10.557, 15.548], [2.43, 4.783, 15.67], [-4.288, 5.754, 15.576], [-2.377, 7.717, 15.624], [0.467, 6.735, 15.681], [1.298, 2.109, 16.194], [-1.782, 5.172, 16.816], [-4.788, 8.203, 17.358], [-0.148, 7.454, 17.983], [-2.112, 9.363, 17.949], [-1.187, 2.632, 18.006], [0.736, 4.603, 18.028], [3.595, 3.625, 18.0], [-3.295, 6.709, 18.517], [1.356, 2.076, 19.141], [-1.714, 5.055, 19.683]]}}], "notes_on_the_results": {"notes": ["in all of its cells the two crystals have mixed, so the interface isn't abrupt: the barrier there is that of the mixed layer found, and not of the contact's own crystal and face, and the interface energy includes the heat of that reaction, as far as this thin cell and short search let it go", "the search could add or remove atoms at the chemical potentials given, as if from a reservoir, and the interface energy includes what that gained; had the two crystals been their only source, with pure elements left over, the same cells would give 0.48 J/m², or less if those elements reacted in turn"]}, "run_times": ["structure search with the learned potential PET-MAD, 2 runs (108 to 114 atoms): 405 to 644 s each on 16 vCPUs (AMD EPYC, Intel Xeon).", "r²SCAN relaxation in our DFT code, 2 runs (108 to 114 atoms): 170 to 224 s each on 16 vCPUs (Intel Xeon).", "r²SCAN single point in our DFT code (108 atoms): 255 s on 16 vCPUs (AMD EPYC).", "r²SCAN single point in our DFT code (114 atoms): 180 s on 16 vCPUs (AMD EPYC)."]}